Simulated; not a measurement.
{"material": "amorphous SiO₂/largely crystalline HfO₂ with an oxide layer of 75% Ge and 25% Ca", "family": "dipole layers between amorphous silica and largely crystalline hafnia", "design": {"dopant": "Ge", "codopant": "Ca", "share": 25}, "added_cations_1e14_per_cm2": {"Ca": 1.81, "Ge": 5.44}, "method": "Learned potentials made this structure. NEP89 quenched the two films, and PET-MAD relaxed them, and then, with every mass set to 25 u, melted the middle of the stack at 5000 K, held it at 3200 K for 4.5 ps, cooled it to 1400 K in 9 ps and then to 100 K, and relaxed it. r²SCAN at 500 eV (PAW, Γ point, dipole correction) then relaxed it for up to 12 steps, towards 0.12 eV/Å. Atoms tagged 0 stayed where the potentials put them, and those tagged 2 moved as one body. The undoped stacks' and crystalline oxides' values were calculated beforehand in the DFT code, with the same PAW files. A threshold shift is the vacuum step of a blank, which is the same stack with a layer of HfO₂, less this stack's.", "check_against_measurements": "This method missed its check: for six elements, differences between mean shifts were 0.32 V off, where 0.25 was allowed and predicting no change gives 0.44. That supports a large change's direction, and not its size. The other quantities are unchecked. No measured shift was compared for Ca. No measured shift was compared for Ge.", "limits": "There is no silicon channel, gate metal or fixed charge, and the layer was put at the interface by hand. The potentials have no explicit long-range electrostatics. PET-MAD's energies favour large dipoles more than r²SCAN's do, so it probably exaggerates differences between layers. The slab's free faces can set its gap. The melt's height is fixed by an assumed volume for each oxide, which the added thickness mostly repeats.", "note": "This is one small glass. Its step scatters from glass to glass by 0.6 to 1.2 V, depending on the layer, so only the mean of many is a prediction. A state's shares are as the DFT code divides it among the atoms, and another division would give other shares.", "zero_of_the_shifts": "The blank only adds HfO₂ to HfO₂, which should shift nothing, yet its vacuum step lies 0.26 ± 0.05 V from that of the stack with no layer, for an unknown cause. So the zero of these shifts is unsure by about that much, and those from the blank were mostly more negative than the measured ones. This layer's mean shift is negative from the blank and positive from the stack with no layer, so the calculation doesn't show which way it moves a threshold.", "threshold_shift_of_all_cells_V": {"mean": -0.26, "standard_error": 0.087, "cells": 128, "mean_from_the_stack_with_no_layer": 0.005}, "r2SCAN": {"vacuum_step_hafnia_less_silica_eV": -1.849, "slab_gap_eV": 3.361, "highest_filled_state_shares": {"Si": 0.04, "O": 0.94, "Hf": 0.0, "Ge": 0.0, "Ca": 0.01}, "lowest_empty_state_shares": {"Si": 0.02, "O": 0.58, "Hf": 0.12, "Ge": 0.28, "Ca": 0.01}, "threshold_shift_V": 0.071, "largest_force_left_eV_per_angstrom": 0.108, "dopants": {"Ca": {"effective_coordination_number": 3.76, "oxygen_bond_angstrom": 2.227, "share_of_its_oxygens_on_Si": 0.5, "share_of_its_oxygens_on_Hf": 0.5}, "Ge": {"effective_coordination_number": 3.95, "oxygen_bond_angstrom": 1.756, "share_of_its_oxygens_on_Si": 0.3, "share_of_its_oxygens_on_Hf": 0.45}}, "Si_O_Si_bridges": 43, "oxygens_on_one_Si": 10, "O_O_bonds": 0}, "structure_from_the_learned_potentials": {"cell_angstrom": [10.5, 10.5, 29.0], "elements": "Si O O Si O O O O O O O O O O Si O O O O Si O Si O Si O O O Si O O Si O Si Si O O O O O Si O O Si Si Si Si Si O O O O O O Si Si O O O Si Si Si Si O O O O O O Si Si O O O O O Hf O O Hf Hf O O O Hf Hf O Hf O Hf O O Hf O O O O O O O O O O Hf Hf O Hf O Hf Hf Hf O O Hf O O O O O O O O Hf O O O O O O Hf O O Hf O Hf Hf O Hf O Hf Hf Hf O O O O O Ge Ge O O O O Ca Ge O Ge Ge O O O O O O Ge O Ca", "tags": "0110000011001011011111110101001001100110111010111110011011000011000001101222211212122212221112222212212111211111211122111211212112221111222121221111111111111111111111", "positions_angstrom": [[5.218, 5.362, 7.974], [9.658, 7.432, 12.299], [9.958, 3.524, 9.245], [4.324, 3.213, 6.085], [1.137, 1.319, 5.901], [6.629, 0.207, 6.103], [0.399, 10.289, 8.055], [4.559, 6.758, 7.415], [3.212, 1.951, 12.363], [1.018, 0.612, 12.018], [2.836, 3.386, 5.443], [2.194, 7.564, 6.631], [0.824, 8.496, 10.03], [7.838, 1.337, 8.22], [1.098, 3.511, 9.131], [9.11, 6.153, 9.992], [4.456, 1.588, 6.214], [8.879, 9.51, 9.297], [4.509, 6.427, 11.218], [7.372, 0.405, 12.309], [5.734, 5.19, 9.476], [4.343, 9.841, 9.437], [3.353, 0.244, 10.39], [6.168, 3.12, 13.155], [0.028, 6.51, 5.482], [7.48, 3.448, 14.077], [10.154, 7.907, 7.636], [8.618, 6.54, 11.527], [5.563, 3.87, 5.209], [4.366, 4.037, 7.508], [10.081, 1.43, 11.948], [4.326, 9.26, 6.262], [7.028, 4.199, 5.911], [9.939, 5.169, 9.052], [7.077, 7.135, 11.404], [3.38, 8.829, 8.627], [7.637, 2.713, 6.119], [5.266, 8.896, 10.423], [6.335, 1.587, 12.716], [1.472, 2.885, 6.179], [3.758, 3.992, 10.654], [5.034, 7.965, 12.958], [5.56, 7.672, 11.445], [0.607, 7.782, 6.313], [2.675, 3.338, 11.637], [0.201, 0.11, 6.434], [3.908, 8.756, 13.788], [5.968, 4.184, 11.956], [9.566, 1.34, 10.411], [4.95, 3.228, 14.204], [2.496, 1.288, 15.072], [1.792, 2.91, 7.771], [9.182, 0.542, 6.122], [5.027, 4.936, 10.882], [8.396, 0.534, 9.565], [9.522, 5.233, 7.532], [7.221, 0.373, 10.698], [1.586, 2.849, 10.538], [10.381, 8.952, 8.868], [7.81, 1.194, 6.619], [5.103, 0.162, 6.655], [3.623, 8.076, 7.201], [1.123, 5.192, 9.222], [6.954, 9.552, 13.076], [5.194, 0.178, 8.263], [0.514, 9.245, 5.598], [6.644, 5.122, 7.206], [0.252, 3.848, 5.706], [9.777, 5.136, 5.945], [2.647, 0.503, 11.838], [2.36, 4.222, 12.941], [8.309, 4.967, 5.223], [10.04, 2.243, 19.196], [5.43, 8.459, 21.966], [5.431, 5.74, 21.782], [1.933, 6.994, 23.364], [1.932, 5.741, 21.782], [3.711, 3.608, 16.439], [8.262, 6.161, 16.348], [5.428, 1.739, 23.355], [5.448, 9.97, 18.312], [3.678, 0.446, 23.72], [3.525, 9.592, 20.111], [7.179, 9.577, 22.252], [0.18, 4.332, 22.27], [1.927, 3.214, 21.973], [5.777, 5.986, 19.594], [7.177, 2.886, 23.79], [8.927, 1.739, 23.358], [8.93, 3.217, 21.977], [5.651, 7.407, 17.993], [2.993, 3.218, 14.657], [7.21, 9.999, 20.143], [7.179, 8.141, 23.786], [1.923, 0.49, 21.769], [8.934, 5.745, 21.788], [8.927, 0.492, 21.769], [1.932, 8.461, 21.966], [7.036, 7.359, 20.075], [0.178, 2.886, 23.791], [5.428, 0.488, 21.768], [0.83, 3.037, 15.79], [3.68, 4.329, 22.262], [2.066, 0.346, 19.62], [3.237, 7.394, 16.799], [3.446, 3.133, 18.413], [3.682, 8.142, 23.785], [1.911, 5.781, 19.709], [8.972, 3.921, 19.259], [0.115, 8.658, 17.963], [2.625, 7.765, 14.126], [7.44, 2.044, 19.688], [5.431, 6.993, 23.365], [1.979, 1.658, 17.921], [9.689, 4.9, 17.531], [3.609, 1.666, 19.868], [7.177, 0.444, 23.725], [3.683, 5.697, 23.737], [3.155, 9.808, 12.809], [8.797, 10.102, 18.048], [7.204, 4.6, 20.098], [3.681, 9.577, 22.248], [6.993, 5.128, 17.36], [8.704, 7.625, 17.672], [7.181, 5.698, 23.742], [3.666, 4.441, 19.97], [8.931, 8.464, 21.974], [0.178, 9.951, 19.969], [8.931, 0.745, 19.776], [5.43, 3.213, 21.97], [0.188, 5.698, 23.745], [1.927, 1.739, 23.357], [0.131, 4.63, 20.173], [5.624, 1.042, 19.632], [7.119, 8.635, 18.595], [0.805, 7.254, 19.064], [0.182, 9.579, 22.25], [0.175, 0.444, 23.725], [8.933, 6.996, 23.37], [3.891, 8.47, 18.342], [7.18, 4.331, 22.267], [8.907, 0.663, 12.791], [3.678, 2.887, 23.786], [0.185, 8.142, 23.784], [1.825, 4.579, 18.041], [7.209, 7.403, 15.14], [6.623, 8.972, 14.696], [8.67, 0.604, 16.517], [3.714, 6.907, 19.59], [9.444, 5.018, 14.981], [8.54, 5.058, 12.21], [8.221, 2.204, 16.751], [1.228, 7.587, 11.857], [9.06, 4.099, 13.537], [5.318, 2.486, 18.229], [0.684, 4.563, 16.662], [1.3, 1.384, 16.321], [7.436, 10.118, 15.775], [2.002, 9.541, 18.003], [10.44, 0.268, 16.231], [4.861, 9.287, 15.009], [0.47, 7.794, 16.17], [10.134, 2.878, 12.779], [2.001, 7.14, 15.669], [1.67, 5.411, 15.431], [6.207, 3.251, 16.336]]}, "structure_after_r2SCAN": {"cell_angstrom": [10.5, 10.5, 29.0], "elements": "Si O O Si O O O O O O O O O O Si O O O O Si O Si O Si O O O Si O O Si O Si Si O O O O O Si O O Si Si Si Si Si O O O O O O Si Si O O O Si Si Si Si O O O O O O Si Si O O O O O Hf O O Hf Hf O O O Hf Hf O Hf O Hf O O Hf O O O O O O O O O O Hf Hf O Hf O Hf Hf Hf O O Hf O O O O O O O O Hf O O O O O O Hf O O Hf O Hf Hf O Hf O Hf Hf Hf O O O O O Ge Ge O O O O Ca Ge O Ge Ge O O O O O O Ge O Ca", "tags": "0110000011001011011111110101001001100110111010111110011011000011000001101222211212122212221112222212212111211111211122111211212112221111222121221111111111111111111111", "positions_angstrom": [[5.218, 5.362, 7.974], [9.549, 7.375, 12.326], [9.918, 3.534, 9.245], [4.324, 3.213, 6.085], [1.137, 1.319, 5.901], [6.629, 0.207, 6.103], [0.399, 10.289, 8.055], [4.559, 6.758, 7.415], [3.172, 2.012, 12.313], [0.995, 0.631, 12.012], [2.836, 3.386, 5.443], [2.194, 7.564, 6.631], [0.808, 8.515, 10.049], [7.838, 1.337, 8.22], [1.058, 3.513, 9.107], [9.088, 6.202, 9.947], [4.456, 1.588, 6.214], [8.872, 9.494, 9.281], [4.439, 6.465, 11.164], [7.331, 0.414, 12.234], [5.73, 5.2, 9.473], [4.317, 9.87, 9.424], [3.312, 0.31, 10.327], [6.105, 3.108, 13.084], [0.028, 6.51, 5.482], [7.422, 3.455, 13.984], [10.154, 7.907, 7.636], [8.536, 6.526, 11.473], [5.563, 3.87, 5.209], [4.366, 4.037, 7.508], [10.05, 1.431, 11.914], [4.326, 9.26, 6.262], [7.028, 4.199, 5.911], [9.92, 5.178, 9.051], [7.003, 7.13, 11.355], [3.38, 8.829, 8.627], [7.637, 2.713, 6.119], [5.208, 8.951, 10.453], [6.283, 1.587, 12.624], [1.472, 2.885, 6.179], [3.679, 4.047, 10.563], [4.974, 7.954, 12.951], [5.499, 7.693, 11.427], [0.607, 7.782, 6.313], [2.624, 3.383, 11.564], [0.201, 0.11, 6.434], [3.859, 8.818, 13.73], [5.85, 4.202, 11.931], [9.568, 1.32, 10.374], [4.906, 3.177, 14.151], [2.432, 1.3, 14.984], [1.792, 2.91, 7.771], [9.182, 0.542, 6.122], [4.952, 4.971, 10.842], [8.396, 0.52, 9.535], [9.522, 5.233, 7.532], [7.201, 0.378, 10.633], [1.542, 2.831, 10.5], [10.381, 8.952, 8.868], [7.81, 1.194, 6.619], [5.103, 0.162, 6.655], [3.623, 8.076, 7.201], [1.098, 5.187, 9.225], [6.89, 9.55, 12.958], [5.194, 0.178, 8.263], [0.514, 9.245, 5.598], [6.644, 5.122, 7.206], [0.252, 3.848, 5.706], [9.777, 5.136, 5.945], [2.618, 0.557, 11.779], [2.307, 4.279, 12.857], [8.309, 4.967, 5.223], [9.886, 2.409, 19.032], [5.321, 8.612, 21.813], [5.322, 5.892, 21.628], [1.824, 7.147, 23.21], [1.823, 5.893, 21.628], [3.596, 3.693, 16.297], [8.242, 6.252, 16.199], [5.319, 1.892, 23.202], [5.354, 10.058, 18.14], [3.569, 0.598, 23.566], [3.452, 9.752, 19.959], [7.07, 9.729, 22.098], [0.071, 4.484, 22.116], [1.818, 3.367, 21.82], [5.631, 6.117, 19.493], [7.068, 3.039, 23.636], [8.818, 1.892, 23.204], [8.821, 3.37, 21.823], [5.543, 7.48, 17.871], [2.943, 3.209, 14.533], [7.106, 10.108, 19.988], [7.07, 8.293, 23.632], [1.814, 0.643, 21.615], [8.825, 5.898, 21.634], [8.818, 0.645, 21.615], [1.823, 8.614, 21.812], [6.92, 7.477, 19.954], [0.068, 3.038, 23.637], [5.319, 0.641, 21.614], [0.767, 3.112, 15.645], [3.571, 4.482, 22.108], [1.965, 0.473, 19.473], [3.144, 7.465, 16.692], [3.357, 3.252, 18.282], [3.572, 8.295, 23.631], [1.808, 5.911, 19.557], [8.864, 4.1, 19.095], [0.004, 8.789, 17.826], [2.528, 7.89, 14.044], [7.278, 2.153, 19.565], [5.322, 7.145, 23.211], [1.852, 1.795, 17.806], [9.661, 5.02, 17.38], [3.494, 1.81, 19.742], [7.068, 0.597, 23.571], [3.574, 5.85, 23.583], [3.184, 9.893, 12.74], [8.693, 10.217, 17.909], [7.077, 4.735, 19.946], [3.572, 9.73, 22.094], [7.011, 5.188, 17.193], [8.621, 7.724, 17.555], [7.072, 5.85, 23.588], [3.6, 4.598, 19.816], [8.822, 8.616, 21.82], [0.071, 10.106, 19.812], [8.797, 0.899, 19.617], [5.321, 3.366, 21.817], [0.079, 5.851, 23.592], [1.818, 1.892, 23.203], [0.025, 4.785, 20.014], [5.496, 1.128, 19.474], [7.018, 8.717, 18.458], [0.726, 7.391, 18.912], [0.073, 9.732, 22.096], [0.066, 0.597, 23.572], [8.824, 7.148, 23.217], [3.79, 8.589, 18.203], [7.07, 4.484, 22.114], [8.858, 0.676, 12.748], [3.569, 3.039, 23.632], [0.076, 8.294, 23.63], [1.761, 4.698, 17.897], [7.134, 7.458, 15.028], [6.551, 9.019, 14.586], [8.587, 0.686, 16.362], [3.588, 7.075, 19.488], [9.376, 5.082, 14.826], [8.454, 4.998, 12.058], [8.134, 2.279, 16.606], [1.108, 7.625, 11.904], [8.989, 4.11, 13.43], [5.198, 2.55, 18.064], [0.637, 4.643, 16.51], [1.214, 1.46, 16.2], [7.378, 10.18, 15.625], [1.913, 9.675, 17.847], [10.354, 0.352, 16.094], [4.808, 9.364, 14.941], [0.366, 7.905, 16.047], [10.093, 2.889, 12.719], [1.897, 7.239, 15.572], [1.561, 5.533, 15.283], [6.14, 3.332, 16.215]]}, "run_times": ["melt and quench of 2 cells with the learned potential PET-MAD, 64 runs (166 atoms): 2,285 to 4,811 s each on 4 vCPUs (AMD EPYC, Intel Xeon).", "r²SCAN relaxation, 128 runs (166 atoms): 95 to 694 s each on 16 vCPUs (AMD EPYC, Intel Xeon).", "HSE06 single point, 4 runs (166 atoms): 393 to 558 s each on 16 vCPUs (AMD EPYC)."]}